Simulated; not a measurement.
{"formula": "Ba3Ti2O7", "space_group": "I4/mmm", "property": "surface energy and band edges", "of": {"face": "(0 0 1)", "termination": "BaO, with TiO2 at 1.92 Å beneath it as cut"}, "method": {"name": "r²SCAN on a slab, with HSE06 for the band edges that are marked so", "program": "dft", "known_error": "In our tests on ten faces, ionisation energies were on average 0.4 eV off in HSE06 and 0.8 in r²SCAN, and up to 1.1 and 1.7 too low (MgO), and seven faces' affinities 0.3 and 0.4 eV off on average, and up to 0.9 and 1.2; the surface energy is untested."}, "notes": ["The cut breaks 12.5 Ba–O (2.79 Å) bonds per nm², for the two new faces together.", "The slab is bare and stoichiometric. A learned potential (PET-OMat) chose its cut and starting positions, from which r²SCAN relaxed it, with its middle held. A reconstruction may have been missed.", "The remaining notes are on the crystal's structure and ground state.", "The gap in r²SCAN is typically 20 to 30% too narrow, by our tests."], "structure": {"cell": {"a": 4.005, "c": 21.341}, "sites": [["Ba", "2a", 0, 0, 0], ["Ba", "4e", 0, 0, 0.1833], ["Ti", "4e", 0, 0, 0.405], ["O", "2b", 0, 0, 0.5], ["O", "4e", 0, 0, 0.3142], ["O", "8g", 0, 0.5, 0.0945]], "relaxed_in": "r²SCAN", "starting_structure": "a calculated one from the Alexandria database", "slab": {"atoms": 24, "thickness_A": 21.3, "surface_cell": {"a": 4.0, "b": 4.0, "gamma": 90.0}}}, "values": {"surface_energy_J_per_m2": 0.4, "ionisation_energy_eV": 3.3, "electron_affinity_eV": 0.99, "ionisation_energy_hse06_eV": 3.96, "electron_affinity_hse06_eV": 0.56, "gap_at_face_eV": 2.31, "tensile_surface_stress_averaged_over_directions_N_per_m": 1.1, "outer_atoms_move_out_from_slab_middle_A": {"Ba": -0.01, "O": -0.02}}, "ground_state": {"method": "r²SCAN", "program": "dft", "energy_above_hull_meV_per_atom": 7, "magnetic_order": "none"}, "run_times": {"this_property": ["The learned potential PET-OMat, first guess at the structure, which DFT may not use (12 atoms): 12 s on 4 vCPUs (AMD EPYC).", "The learned potential PET-OMat, screening and relaxations of candidate slabs, 2 runs (at most 128 atoms): 27 s (1 face) and 3.5 min (14 faces) on 16 vCPUs (AMD EPYC).", "r²SCAN relaxation in a fixed cell, 2 runs (16 k-points, cell with vacuum): 17 s (12 atoms, 5 steps) and 40 s (24 atoms, 4 steps) on 4 vCPUs (AMD EPYC).", "r²SCAN relaxation in a fixed cell, 2 runs (4 k-points, cell with vacuum): 3.3 min (72 atoms, 6 steps) and 7.8 min (108 atoms, 7 steps) on 16 vCPUs.", "r²SCAN single point, 6 runs: from 3 s (12 atoms, 9 k-points, cell with vacuum) to 80 s (72 atoms, 3 k-points, cell with vacuum) on 4 vCPUs (AMD EPYC), summing to 2.0 min.", "r²SCAN single point, 2 runs (5 k-points, cell with vacuum): 30 s (72 atoms) and 46 s (108 atoms) on 16 vCPUs (AMD EPYC).", "r²SCAN single point with band energies, 2 runs (cell with vacuum): 8 s (24 atoms, 25 k-points, bands at 23 k-points) and 4.4 min (108 atoms, 5 k-points, bands at 15 k-points) on 16 vCPUs (AMD EPYC).", "r²SCAN single point with band energies, 2 runs (12 atoms, bands at 1 k-point): 4 s (64 k-points) and 4 s (49 k-points) on 4 vCPUs (AMD EPYC).", "HSE06 single point with band energies (12 atoms, 64 k-points, bands at 2 k-points): 14 min on 16 vCPUs (Intel Xeon).", "HSE06 single point, 2 runs (cell with vacuum): 15 s (12 atoms, 9 k-points) and 19 min (72 atoms, 3 k-points) on 16 vCPUs.", "Together these used 15 vCPU-hours.", "These runs were for 2 cuts of its faces together."]}}